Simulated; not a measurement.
{"formula": "Rb5SiAs3", "space_group": "Pnma", "property": "refractive index and optical absorption", "method": {"name": "r²SCAN+rVV10 by independent particles, moved to HSE06's gap, without excitons, local fields, phonons or spin–orbit coupling", "program": "dft", "known_error": "In our tests on 54 crystals with direct gaps over 1.2 eV, it missed the refractive index measured below the gap by 3% on average, while Abbe numbers were about a quarter too high, and absorption near the edge was often only half the measured."}, "notes": ["The onsets share the error of HSE06's gap. In our tests on 150 semiconductors to which it gave 1 to 4 eV, HSE06 missed the measured gap by 0.3 eV on average, and was up to about 1 eV too narrow in ionic ones."], "caution": "The crystal's structure or ground state is in some doubt; see the notes after the results.", "structure": {"cell": {"a": 14.053, "b": 5.629, "c": 15.383}, "sites": [["Rb", "4c", 0.057, 0.25, 0.1529], ["Rb", "4c", 0.068, 0.25, 0.446], ["Rb", "4c", 0.1171, 0.25, 0.6827], ["Rb", "4c", 0.2834, 0.25, 0.2885], ["Rb", "4c", 0.3544, 0.25, 0.5449], ["Si", "4c", 0.2606, 0.25, 0.9254], ["As", "4c", 0.0993, 0.25, 0.9063], ["As", "4c", 0.3136, 0.25, 0.0659], ["As", "4c", 0.365, 0.25, 0.8097]], "relaxed_in": "r²SCAN+rVV10", "starting_structure": "a measured one from the Crystallography Open Database"}, "values": {"refractive_index_at_long_wavelengths": 2.45, "electronic_permittivity": 6.03, "refractive_index_at_589_nm": 2.97, "refractive_index_at_589_nm_by_polarisation": {"along a": 3.15, "along b": 2.27, "along c": 3.39}, "birefringence_at_long_wavelengths": 0.481, "birefringence_at_589_nm": 1.121, "abbe_number": null, "onset_of_direct_absorption_at_1_per_μm_eV": 1.54, "onset_above_band_gap_eV": 0.31, "onset_of_direct_absorption_at_10_per_μm_eV": 2.01, "direct_absorption_at_589_nm_per_μm": 12, "efficiency_of_an_ideal_solar_cell_0.5_μm_thick_by_direct_absorption_percent": 23.1}, "ground_state": {"method": "r²SCAN+rVV10", "program": "dft", "energy_above_hull_meV_per_atom": 0, "magnetic_order": "none"}, "notes_on_the_results": {"notes": ["Every transition is moved up by 0.34 eV, which makes the least direct gap 1.28 eV, as in HSE06. The band gap in HSE06 is 1.23 eV, and without phonons nothing is absorbed between the two.", "The transition across r²SCAN+rVV10's least direct gap, at Γ, is weak: its Kane energy 2|p|²/m is 0.04 eV, as a mean over polarisations (0.00 along a, 0.00 along b and 0.12 along c). That is summed over the 2 transitions within about 0.03 eV of the lowest. The first transition at that point whose mean Kane energy is 1 eV or more lies 0.71 eV higher.", "Some polarisation reaches 1 per μm at 1.51 eV, and at 1.97 eV all of them do, a spread of 0.46 eV. By axis, it is first reached at 1.53 eV along a, 1.97 eV along b and 1.51 eV along c.", "Up to 8 eV, the mean ε₂, smoothed by 0.1 eV, has peaks of 5.5 at 2.8 eV and 7.6 at 5.0 eV.", "Light of 589 nm lies above the direct gap, so the index there is the real part of a complex one, which we haven't tested and which can change fast with the wavelength. The mean index doesn't rise from 656 nm to 486, where it is 3.07 and 2.68, so it has no Abbe number.", "Sunlight (AM1.5G) offers 38.4 mA/cm² above the band gap of 1.23 eV, of which a film 500 nm thick on a mirror, with no reflection at its front, absorbs 27.0. With only the radiative loss of a perfect absorber with that gap, a film's efficiency would be 23.1%.", "The remaining notes are on the crystal's structure and ground state.", "At its size, the gap in r²SCAN+rVV10 is typically 20 to 40% too narrow, by our tests, and can be under half the real one."]}, "run_times": {"this_property": ["HSE06 single point with band energies (36 atoms, 4 k-points, bands at 8 k-points): 57 s on 32 vCPUs (AMD EPYC).", "r²SCAN+rVV10 single point with independent-particle optics (36 atoms, 32 k-points, 395 bands, k·p interpolation between the k-points): 2.5 min on 16 vCPUs (AMD EPYC).", "r²SCAN+rVV10 single point with independent-particle optics (36 atoms, 32 k-points, 1 k-point for the optics, 59 empty bands): 98 s on 16 vCPUs (AMD EPYC).", "Together these used 96 vCPU-minutes."]}}